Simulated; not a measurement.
{"formula": "V4CrRu3", "space_group": "Pmmm", "property": "plasma frequency and Fermi velocity", "method": {"name": "r²SCAN", "program": "The DFT code and BoltzTraP2 26.3.1", "known_error": "In our tests on 28 metals, its plasma frequencies missed the measured ones by 13% in the median and were mostly too high, most of all in the magnets Fe and FeSn, at 1.7 and 2.6 times the measured."}, "notes": ["BoltzTraP2 interpolated the bands from 2142 irreducible k-points. The sums over the Fermi surface are at 300 K, without spin–orbit coupling. The plasma frequency is Drude's, unscreened. All electrons are taken to have one mean free path λ, which isn't calculated. Correlations that make electrons heavier are left out.", "These are the figures of the magnetic order that is given, and can change much with that order.", "The remaining notes are on the crystal's structure and ground state.", "r²SCAN puts the magnetic metals Cr, Fe and Co too low in energy beside many of their compounds, so one that has been made can seem unstable, most of all where that element is among its competing phases.", "r²SCAN can give a metal moments that are too large, or that the real one lacks, and can choose the wrong order."], "values": {"plasma_frequency_eV": 4.91, "rms_fermi_velocity_1e5_m_per_s": 3.94, "resistivity_times_mean_free_path_1e-16_ohm_m2": 8.94, "lowest_plasma_frequency_eV": 4.34, "highest_plasma_frequency_eV": 5.32, "resistivity_times_mean_free_path_along_best_axis_1e-16_ohm_m2": 7.6, "resistivity_times_mean_free_path_along_worst_axis_1e-16_ohm_m2": 12.4, "spin_polarisation_of_current_percent": 20}, "structure": {"cell": {"a": 2.972, "b": 4.218, "c": 8.427}, "sites": [["V", "1a", 0, 0, 0], ["V", "1c", 0, 0, 0.5], ["V", "2r", 0, 0.5, 0.2409], ["Cr", "1f", 0.5, 0.5, 0], ["Ru", "1h", 0.5, 0.5, 0.5], ["Ru", "2s", 0.5, 0, 0.252]], "relaxed_in": "r²SCAN", "starting_structure": "a calculated one from the Alexandria database"}, "ground_state": {"method": "r²SCAN", "program": "dft", "energy_above_hull_meV_per_atom": 11, "magnetic_order": "ferrimagnetic"}, "notes_on_the_results": {"notes": ["The plasma frequency is 5.32 eV along a, 5.02 along b and 4.34 along c, with a root mean square of 4.91.", "The resistivity times λ is 7.60 × 10⁻¹⁶ Ω m² along a, 8.09 along b and 12.4 along c, with a harmonic mean of 8.94.", "The mean plasma frequency is 3.80 eV for the majority spin and 3.10 eV for the minority spin, which add in squares. In these sums the two spins have 0.66 and 0.13 states per eV and atom, with root-mean-square velocities of 3.34 and 6.11 × 10⁵ m/s. With one relaxation time, the current's spin polarisation is 20%, in favour of the majority spin."]}, "run_times": {"this_property": ["r²SCAN single point with band energies, 11 runs (8 atoms, 840 k-points, spin-polarised): from 19 s (bands at 336 k-points) to 27 s (bands at 320 k-points) on 16 vCPUs, summing to 4.3 min.", "BoltzTraP2, band interpolation and Boltzmann transport, 4 runs (8 atoms, 24 bands): from 10 s (138 irreducible k-points) to 38 s (2,142 irreducible k-points) on 4 vCPUs (AMD EPYC), summing to 85 s.", "Together these used 74 vCPU-minutes."]}}